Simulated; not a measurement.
{"formula": "Sr2MgAl2", "space_group": "Immm", "property": "optical response and colour of a metal", "method": {"name": "r²SCAN", "program": "dft", "known_error": "In our tests on 21 metals, its reflectance near 633 nm missed the measured one by 4 percentage points in the median, but by 19 to 28 in copper, TiN and AuAl₂, and in an earlier test by 38 in VN."}, "notes": ["The spectrum is that of independent particles, without local fields or spin–orbit coupling. The free electrons' damping isn't calculated, but taken as 0.1 eV. The transitions between bands are smeared by 0.1 eV, and their lifetimes, which would smooth peaks and dips, are left out.", "A reflectance is a flat surface's at normal incidence, and the colour is that of its mirror reflection in daylight. They and ε are means over polarisations. The film is free-standing and has that mean ε, and the sunlight is AM1.5G. The sphere is far smaller than the wavelength, and a value for a range is a mean over photon energy.", "These are the figures of the magnetic order that is given, and can change much with that order. The plasma energy and colour can be far off if the moments are false.", "The lowest plasmon is taken as the first energy at which ε₁ rises through zero with an ε₂ under 2, or under 5 if that zero is sharp. The strongest peak of energy loss can lie far higher. Over 8 eV ε₁ often grazes zero, so the plasmon can be many eV wide, and another zero could have counted. Its energy hasn't been tested against measurement."], "caution": "The crystal's structure or ground state is in some doubt; see the notes after the results.", "structure": {"cell": {"a": 4.863, "b": 5.987, "c": 10.409}, "sites": [["Sr", "4i", 0, 0, 0.3035], ["Mg", "2b", 0, 0.5, 0.5], ["Al", "4g", 0, 0.2628, 0]], "relaxed_in": "r²SCAN", "starting_structure": "a calculated one from the Alexandria database"}, "values": {"unscreened_plasma_energy_of_free_electrons_eV": 3.89, "least_unscreened_plasma_energy_over_polarisations_eV": 2.32, "polarisation_of_plasmon_and_onset": "along b", "lowest_plasmon_eV": 10.17, "interband_onset_eV": null, "reflectance_percent": {"450 nm": 53, "550 nm": 62, "633 nm": 64, "650 nm": 65}, "permittivity_at_633_nm": {"ε1": -7.7, "ε2": 11}, "interband_ε2": {"0.5 eV": 61, "0.75 eV": 40, "1 eV": 24, "1.25 eV": 21, "1.5 eV": 17, "2 eV": 10, "3 eV": 6.8, "5 eV": 3.3}, "plasmonic_quality_−ε1/ε2_at_633_nm": 0.7, "colour_CIELAB": {"L*": 82, "a*": 0, "b*": 7, "C*": 7}, "sunlight_absorbed_by_an_opaque_piece_percent": 37, "daylight_through_a_10_nm_film_percent": 42, "width_of_hyperbolic_range_eV": 0.19, "absorption_of_a_small_sphere_in_water_um2_per_um3": {"400 to 700 nm": 26, "700 to 1350 nm": 4.9}, "mean_interband_ε2_from_800_to_2500_nm": 31}, "ground_state": {"method": "r²SCAN", "program": "dft", "energy_above_hull_meV_per_atom": 78, "magnetic_order": "ferromagnetic", "kind_of_order_is_decided_in_this_method": false}, "notes_on_the_results": {"notes": ["The free electrons' plasma energy is 3.89 eV (4.0 along a, 4.9 along b and 2.3 along c). The plasmon is given for light polarised along b, where the crystal conducts best. With the transitions between bands, the lowest plasmon lies at 10.17 eV, where that polarisation's ε₁ rises through zero and ε₂, with the free electrons' part, is 0.22.", "For light polarised along b, the ε₂ of the transitions between bands is already over 1 at 0.3 eV, the lowest energy that is looked at, so no onset is given. A clear window, in which it stays under 1 just above the plasmon, is looked for only where the plasmon lies under 5 eV.", "At 633 nm, by axis, ε is −4.9 + 13i along a, −17 + 5.5i along b and −0.59 + 15i along c. Depending on the polarisation, it reflects 56% along a, 87% along b and 50% along c, a contrast of 38 points by the unrounded values.", "The absorption of a small sphere of it in water has no strong, clear peak between 0.5 and 5 eV, but rises to 155 μm² per μm³ by 5 eV. The sphere's plasmon needs ε₁ near −3.5 and a small ε₂.", "From 0.90 eV to 1.09 eV the crystal is hyperbolic: ε₁ is negative for one polarisation and positive for another, and in both larger in size than ε₂. The loss matters least at 1.00 eV, where ε is −13 + 26i along a, −57 + 38i along b and 14 + 12i along c. Its lower end is set by the positive ε₁, and just beyond it ε is 11 + 11i along c. Its upper end is set by the positive ε₁, and just beyond it ε is 15 + 15i along c.", "The remaining notes are on the crystal's structure and ground state.", "The magnetic order is undecided, since the lowest states are too close to rank with confidence. DFT often gives a metal weak moments that the real one lacks, so this one's may not be real."]}, "run_times": {"this_property": ["r²SCAN single point with independent-particle optics (5 atoms, 600 k-points, 71 bands, k·p interpolation between the k-points, spin-polarised): 2.2 min on 4 vCPUs (AMD EPYC)."]}}